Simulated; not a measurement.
{"formula": "Zn2SeS", "space_group": "P3m1", "property": "spin–orbit splittings at the band edges", "method": {"name": "r²SCAN with spin–orbit coupling", "program": "dft", "known_error": "In our tests on 11 semiconductors with no atom heavier than tellurium, r²SCAN's split-off energies were typically 5% under the measured ones (in Carrier and Wei, arXiv:cond-mat/0403409), while its gaps are usually too narrow, and its spin splittings have had only one test against measurement (Sakano et al., arXiv:1205.3005)."}, "notes": ["The bands, and so the gap, were made self-consistent with spin–orbit coupling, with no atom moved.", "The remaining notes are on the crystal's structure and ground state.", "The gap in r²SCAN is typically 20 to 30% too narrow, by our tests."], "caution": "The crystal's structure or ground state is in some doubt; see the notes after the results.", "values": {"r²SCAN_gap_without_the_coupling_eV": 2.08, "r²SCAN_gap_with_the_coupling_eV": 1.98, "valence_top_at": "Γ", "conduction_bottom_at": "Γ", "valence_split_off_energy_eV": 0.27, "valence_spin_splitting_meV": 0, "valence_spin_splitting_coefficient_α_eV_Å": "under 0.05", "conduction_spin_splitting_meV": 0, "conduction_spin_splitting_coefficient_α_eV_Å": "under 0.05"}, "structure": {"cell": {"a": 3.903, "c": 6.411}, "sites": [["Zn", "1a", 0, 0, 0], ["Zn", "1b", "1/3", "2/3", 0.4775], ["Se", "1a", 0, 0, 0.6166], ["S", "1b", "1/3", "2/3", 0.1136]], "relaxed_in": "r²SCAN", "starting_structure": "a calculated one from the Open Quantum Materials Database"}, "ground_state": {"method": "r²SCAN", "program": "dft", "energy_above_hull_meV_per_atom": 16, "magnetic_order": "none"}, "notes_on_the_results": {"notes": ["Without the coupling, the valence edge at Γ has three levels within 286 meV. With it, the second pair of levels there lies 155 meV lower than the first, and the third 449 meV lower. That fits one threefold level which the crystal field has split, with a split-off energy of 272 meV, though the levels' orbitals weren't examined.", "Without the coupling, the conduction edge isn't a threefold level that lies clear of the other bands, so it gets no split-off energy.", "Spins at the valence edge: the band's two branches lie within 1 meV of each other. Near Γ they have no splitting that is linear in k, or one with a coefficient under 0.05 eV Å.", "Spins at the conduction edge: the band's two branches lie within 1 meV of each other. Near Γ they have no splitting that is linear in k, or one with a coefficient under 0.05 eV Å.", "The remaining notes are on the crystal's structure and ground state.", "Another structure of this formula, one from the Materials Project in space group P-4m2, lies 6 meV per atom below the crystal."]}, "run_times": {"this_property": ["r²SCAN+SOC single point with band energies (4 atoms, 144 k-points, with a search for the band edges over many further k-points): 8 s on 16 vCPUs (AMD EPYC)."]}}